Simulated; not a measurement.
{"formula": "K2CrNpSe4", "space_group": "P2/m", "property": "electric field gradients and quadrupole couplings", "method": {"name": "r²SCAN+rVV10", "program": "dft", "known_error": "These runs use the DFT code's usual PAW data, as the ground state did."}, "notes": ["The gradients are for atoms at rest. Vzz is the tensor's principal value of largest size. A coupling is the size of eQVzz/h, for the isotope's tabulated quadrupole moment Q (Stone, IAEA, INDC(NDS)-0833, 2021). A site's number counts its element's sites in the structure's order.", "Spin–orbit coupling is left out, which can move the gradients at and beside Np. In our tests it moved some heavy elements' by next to nothing, and Bi's in Bi₂Se₃ by over half.", "The gradients are those of the magnetic state, whose order, uneven filling of the orbitals or slight distortion can give a site a gradient or an asymmetry that the structure's symmetry forbids. Where it makes a site's atoms differ, the largest is given. An NQR line leaves out the hyperfine field of that order, which would split it.", "The remaining notes are on the crystal's structure and ground state.", "A partly filled 5f shell has several states in r²SCAN, and a calculation can end in one that is up to 0.1 eV per atom above the lowest, with another gap and another ranking of the magnetic orders.", "The ground state's moments on neptunium are the spins alone, without the orbital moments that spin–orbit coupling brings. The real moments on neptunium, and their order, may be quite different, or they may vanish.", "r²SCAN puts the filled 5f levels of neptunium too high and the empty ones too low, which can close a gap, and then makes its magnetic order unreliable.", "The ground state's two gaps alone don't show whether spin–orbit coupling has inverted the bands.", "Without a U, r²SCAN+rVV10 can turn an insulating sulfide or selenide with moments into a metal, as r²SCAN did GaV₄S₈ in our tests, though most such metals had no gap in HSE06 either.", "r²SCAN+rVV10 can give a metal moments that are too large, or that the real one lacks, and can choose the wrong order."], "caution": "Some of these results are doubtful; see the notes after them.", "structure": {"cell": {"a": 6.998, "b": 4.071, "c": 7.911, "beta": 107.61}, "sites": [["K", "1a", 0, 0, 0], ["K", "1e", 0.5, 0.5, 0], ["Cr", "1f", 0, 0.5, 0.5], ["Np", "1g", 0.5, 0, 0.5], ["Se", "2m", 0.2067, 0, 0.6924], ["Se", "2n", 0.2409, 0.5, 0.2959]], "relaxed_in": "r²SCAN+rVV10", "starting_structure": "a calculated one from the Alexandria database"}, "values": {"sites": {"K1": {"Vzz_1e21_V_per_m2": -2.44, "asymmetry": 0.36, "Vzz_axis": "at 47° to its shortest bond (to Se)", "isotope": "39K", "quadrupole_coupling_size_MHz": 3.55, "highest_NQR_line_MHz": 1.81}, "K2": {"Vzz_1e21_V_per_m2": -1.58, "asymmetry": 0.08, "Vzz_axis": "at 44° to its shortest bond (to Se)", "isotope": "39K", "quadrupole_coupling_size_MHz": 2.3, "highest_NQR_line_MHz": 1.15}, "Cr": {"Vzz_1e21_V_per_m2": 0.51, "asymmetry": 0.61, "isotope": "53Cr", "quadrupole_coupling_size_MHz": 1.85, "highest_NQR_line_MHz": 0.978}, "Np": {"Vzz_1e21_V_per_m2": null}, "Se1": {"Vzz_1e21_V_per_m2": -17.2, "asymmetry": 0.32}, "Se2": {"Vzz_1e21_V_per_m2": 14.6, "asymmetry": 0.15}}}, "ground_state": {"method": "r²SCAN+rVV10", "program": "dft", "energy_above_hull_meV_per_atom": 72, "magnetic_order": "ferromagnetic", "kind_of_order_is_decided_in_this_method": false}, "notes_on_the_results": {"notes": ["In 10²¹ V/m², Vzz comes out as +12.7 (asymmetry 0.59) at Np. That isn't given as a value, since the f shell may be partly filled, and this calculation can't be relied on for which of its orbitals are filled.", "At Cr, Se1 and Se2, a coarser mesh of k-points may change the gradient by up to a quarter, or by 0.04 × 10²¹ V/m² where it is small.", "The remaining notes are on the crystal's structure and ground state.", "The magnetic order is undecided, since the states that were compared may fill their orbitals differently."]}, "run_times": {"this_property": ["r²SCAN+rVV10 single point with electric field gradients (8 atoms, 1,800 k-points, spin-polarised): 7.3 min on 16 vCPUs (Intel Xeon).", "r²SCAN+rVV10 single point with electric field gradients on a coarser k-mesh as a check (8 atoms, 864 k-points, spin-polarised): 1.7 min on 16 vCPUs (Intel Xeon).", "Together these used 2.4 vCPU-hours."]}}